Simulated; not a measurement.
{"formula": "Ru4Al3B2", "space_group": "P4/mmm", "property": "Seebeck coefficient against doping and temperature", "of": {"carriers": "electrons"}, "method": {"name": "Boltzmann equation at a constant relaxation time, on HSE06's bands with spin–orbit coupling, as our own script fitted them to its levels and r²SCAN's", "program": "The DFT code and BoltzTraP2 26.3.1", "known_error": "In our tests on five undoped semimetals at 300 K, it had the wrong sign in two, and missed the measured coefficients by 8 to 79 μV/K, while it gave another, Fe₂VAl, a false gap of about 1 eV. In later tests with the DFT code on ScAs and WSi₂, whose bands overlap by over 1 eV, it had the right signs, and missed their small coefficients by up to 7 μV/K. Our only test on a doped crystal whose bands overlap by over 0.1 eV in r²SCAN was Cu₃SbSe₄, which is really a semiconductor, and there it missed measured coefficients by up to 370 μV/K. Our checks add no k-points between the lines that a note describes, so a value can occasionally be off by several times what they show, above all where many bands cross near an edge, as in a supercell."}, "notes": ["Each mass is that of one parabolic band with as many electrons and the same conductivity or Seebeck coefficient. Those are of the electrons alone, and count the undoped crystal's own among them.", "The values without an axis are for grains of all orientations side by side.", "While one sign of carrier conducts, the coefficient depends on how the relaxation time changes with energy, and not on its length. The second set of values has scattering in proportion to the density of states, which in doped crystals missed measurements by more, nearly always falling short, and sometimes had the wrong sign. Among undoped semimetals it had the measured sign in CoSi, NbP, NbAs, TaAs and ScAs, but on r²SCAN's bands not in Fe₂VAl.", "Doping only moves the Fermi level in the static crystal's bands, which is crude at 10²¹ per cm³. Phonon drag and polarons are left out, and whether the crystal can be so doped or so heated isn't calculated."], "caution": "Some of these results are doubtful; see the notes after them.", "values": {"net_doping_per_cm3": [1e+18, 1e+19, 1e+20, 1e+21], "seebeck_coefficient_microvolt_per_K": {"300 K": [-1, -1, -1, -1], "600 K": [1, 1, 0, 1], "900 K": [3, 3, 3, 3]}, "seebeck_coefficient_with_scattering_by_density_of_states_microvolt_per_K": {"300 K": [10, 10, 10, 0], "600 K": [5, 5, 4, -6], "900 K": [-4, -4, -5, -10]}, "seebeck_coefficient_by_axis_microvolt_per_K": {"a": {"300 K": [-1, -1, 0, 7], "600 K": [2, 2, 2, 10], "900 K": [6, 6, 7, 14]}, "c": {"300 K": [0, 0, -1, -9], "600 K": [0, -1, -1, -8], "900 K": [1, 0, 0, -6]}}, "conductivity_over_relaxation_time_1e18_per_ohm_m_s": {"300 K": [220, 220, 220, 220], "600 K": [220, 220, 220, 220], "900 K": [220, 220, 220, 220]}, "conductivity_over_relaxation_time_by_axis_1e18_per_ohm_m_s": {"a": {"300 K": [170, 170, 170, 170], "600 K": [160, 160, 160, 160], "900 K": [160, 160, 160, 150]}, "c": {"300 K": [310, 310, 310, 330], "600 K": [330, 330, 330, 340], "900 K": [340, 340, 340, 350]}}, "undoped_seebeck_coefficient_microvolt_per_K": {"300 K": -1, "600 K": 1, "900 K": 3}, "undoped_seebeck_coefficient_with_scattering_by_density_of_states_microvolt_per_K": {"300 K": 10, "600 K": 5, "900 K": -4}, "undoped_seebeck_coefficient_by_axis_microvolt_per_K": {"a": {"300 K": -1, "600 K": 1, "900 K": 6}, "c": {"300 K": 0, "600 K": 0, "900 K": 1}}, "undoped_conductivity_over_relaxation_time_1e18_per_ohm_m_s": {"300 K": 220, "600 K": 220, "900 K": 220}, "undoped_conductivity_over_relaxation_time_by_axis_1e18_per_ohm_m_s": {"a": {"300 K": 170, "600 K": 160, "900 K": 160}, "c": {"300 K": 310, "600 K": 330, "900 K": 340}}, "undoped_carriers_of_each_sign_per_cm3": {"300 K": 3.6e+21, "600 K": 3.7e+21, "900 K": 3.8e+21}, "fermi_level_above_the_conduction_band_bottom_eV": {"300 K": [0.96, 0.96, 0.96, 1.02], "600 K": [0.95, 0.95, 0.96, 1.02], "900 K": [0.95, 0.95, 0.96, 1.02]}, "conductivity_mass_in_electron_masses": {"300 K": [1.3, 1.3, 1.3, 1.3], "600 K": [1.3, 1.3, 1.3, 1.3], "900 K": [1.3, 1.3, 1.3, 1.3]}, "seebeck_mass_in_electron_masses": {"300 K": [0.43, 0.43, 0.49, 1.0], "600 K": [0.46, 0.46, 0.48, 0.64], "900 K": [0.43, 0.43, 0.44, 0.51]}, "highest_power_factor_over_relaxation_time_1e10_W_per_m_K2_s": {"300 K": 0.036}, "doping_at_that_power_factor_per_cm3": {"300 K": 7e+20}, "seebeck_coefficient_at_that_power_factor_microvolt_per_K": {"300 K": -1}, "overlap_of_these_bands_eV": 2.16}, "structure": {"cell": {"a": 8.484, "c": 2.926}, "sites": [["Ru", "4j", 0.3239, 0.3239, 0], ["Ru", "4l", 0.2551, 0, 0], ["Al", "1b", 0, 0, 0.5], ["Al", "1d", 0.5, 0.5, 0.5], ["Al", "4o", 0.1536, 0.5, 0.5], ["B", "4k", 0.1942, 0.1942, 0.5]], "relaxed_in": "r²SCAN", "starting_structure": "a calculated one from the Materials Project"}, "ground_state": {"method": "r²SCAN", "program": "dft", "energy_above_hull_meV_per_atom": 0, "magnetic_order": "none"}, "notes_on_the_results": {"notes": ["The bands are r²SCAN's, corrected by a fit to HSE06's own levels at 63 k-points. Near the edges the fit misses a point that is left out of it by about 22 meV, on average.", "The bands have an overlap of 2.16 eV, against an overlap of 1.90 eV in r²SCAN with spin–orbit coupling. A narrow gap or an overlap can change much with the method, and these results with it. HSE06 was made self-consistent on a thin k-mesh, which can widen a narrow gap by about 0.05 eV.", "Within 0.3 eV of their bottom, the conduction bands have minima at a point near k = (0, 0, 0.12) (2 valleys). Here k is in the reciprocal axes of the conventional cell. Valleys with a barrier of under 15 meV between them count as one. Where two bands cross, the interpolation can make the crossing look like a valley.", "The sums count the calculated bands' states within 1.2 eV of the band edges, with BoltzTraP2's limit on the Fermi function's argument (fd._FD_XMAX) set to 60. For the second set, our script finds the mean squared velocity at each energy in bins of 0.005 meV, on up to eight randomly shifted k-meshes.", "BoltzTraP2 interpolated the bands from 2,764 k-points that symmetry leaves distinct, and misses further points in and around the overlap by about 4 meV. The crystal's lattice planes lie up to 8.5 Å apart, so each k-point near a band edge was put on a line of 16 across the zone, at right angles to those planes. As a check, the sums were repeated with lines of half as many, and on a coarser mesh of the interpolated bands, each time with other random shifts. That changes the given tables of Seebeck coefficients and conductivities by 1% or less, with a coefficient's size taken as at least 86 μV/K and at most 500.", "If the real crystal has a gap, even HSE06 may leave it too narrow or closed, since the structure was relaxed without one, which can move the bonds that set it.", "The undoped crystal's own electrons and holes change the coefficient by 10 μV/K or more up to 10²¹ per cm³ at 300 K, up to 10²¹ at 600 K and up to 10²¹ at 900 K, and the second set's often at heavier doping and lower temperature too. Those values, of which some even have their sign reversed, hang on the overlap, and on giving electrons and holes the same relaxation time.", "The undoped values hang on the overlap, and the coefficient above all on the assumption that electrons and holes have the same relaxation time. At 300 and 900 K the two sets disagree even in its sign, so the bands alone don't settle it.", "The highest power factor is sought among the dopings of 10¹⁷ to 10²¹ per cm³ that give the coefficient the carriers' own sign, and leave the Fermi level within 0.5 eV of the overlap. At 600 and 900 K there is no such doping. At 300 K its coefficient is under 100 μV/K in size, so the carriers' own conduction of heat would leave a poor thermoelectric."]}, "run_times": {"this_property": ["r²SCAN+SOC single point with band energies, 13 runs (18 atoms, 252 k-points): from 18 s (bands at 9 k-points) to 47 s (bands at 83 k-points) on 16 vCPUs (AMD EPYC), summing to 8.5 min.", "Gaussian-process model of a hybrid's correction to the bands, 5 runs: 1 to 2 s each on 4 vCPUs (Intel Xeon), summing to 7 s.", "HSE06+SOC single point with band energies, 5 runs (18 atoms, 20 k-points, light settings): from 73 s (bands at 9 k-points) to 91 s (bands at 12 k-points) on 16 vCPUs (AMD EPYC), summing to 7.0 min.", "r²SCAN+SOC single point with band energies, 24 runs (18 atoms, 252 k-points): from 30 s (bands at 87 k-points) to 2.4 min (bands at 86 k-points) on 16 vCPUs (Intel Xeon), summing to 31 min.", "BoltzTraP2, band interpolation and Boltzmann transport, 3 runs (18 atoms, 25 bands): from 91 s (2,093 irreducible k-points) to 2.9 min (2,764 irreducible k-points) on 4 vCPUs, summing to 6.9 min.", "BoltzTraP2, band interpolation and search for valleys (18 atoms, 25 bands, 699 irreducible k-points): 13 s on 4 vCPUs (Intel Xeon).", "Together these used 13 vCPU-hours."]}}